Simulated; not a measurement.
{"formula": "LiCuCO3", "space_group": "P2_1/c", "property": "point defect", "of": {"defect": "Li vacancy"}, "method": {"name": "HSE06 supercell at one k-point, with the atoms held where r²SCAN left them after a search in PBEsol, and corrected for its size", "program": "VASP 6.6.1, with our DFT code for the band gap and the permittivities, and pydefect 0.10.1 for the correction", "known_error": "This sort of defect wasn't checked systematically, but donors' levels deeper than 0.1 eV were 0.3 eV from measured ones on average, and anion vacancies' 0.5 eV; it binds localised holes less deeply than our study in r²SCAN, by up to 2 eV in the widest gaps."}, "notes": ["Charges from +1 to −1 were calculated, in a supercell of 144 atoms whose images lie 9.3 Å apart. There, at one mean-value k-point, away from Γ, VASP relaxed six defect structures with PBEsol, and then, with r²SCAN, the best at each charge that the defect held. A relaxation stops, often at its first step in the second functional, once it is predicted to gain under 4 meV more in the first or 8 meV in the second, and that gain is counted. One that runs out of steps may have up to 50 meV left. The size correction (after Kumagai and Oba) uses a static permittivity of 6.3 to 9.9 by axis.", "The remaining notes are on the crystal's structure and ground state.", "r²SCAN binds monovalent Cu in oxides too weakly against divalent Cu and the metal, by about 0.1 eV for each Cu atom in our test against measurement. So it makes Cu₂O unstable against CuO and Cu, though the real one is stable.", "r²SCAN puts Cu's and Ag's filled d levels too high, so such a compound's gap is typically 0.8 to 1.5 eV too narrow, and can close."], "caution": "Some of these results are doubtful; see the notes after them.", "structure": {"cell": {"a": 4.636, "b": 3.035, "c": 16.637, "beta": 95.21}, "sites": [["Li", "4e", 0.1754, 0.2492, 0.0609], ["Cu", "4e", 0.2976, 0.67, 0.7225], ["C", "4e", 0.2844, 0.17, 0.3831], ["O", "4e", 0.142, -0.0033, 0.3202], ["O", "4e", 0.1524, 0.2425, 0.445], ["O", "4e", 0.4417, 0.7386, 0.6177]], "relaxed_in": "r²SCAN", "starting_structure": "a calculated one from the Alexandria database"}, "values": {"host_band_gap_eV": 3.56, "stable_charges": [0, -1], "further_charges_may_be_stable": true, "transition_levels": [{"charges": "0/-1", "above_valence_band_eV": null, "below_conduction_band_eV": null}]}, "ground_state": {"method": "r²SCAN", "program": "our DFT code", "energy_above_hull_meV_per_atom": 35, "magnetic_order": "none"}, "notes_on_the_results": {"notes": ["VASP then ran HSE06 on two of the defect's structures and on the perfect cell, with the atoms held. Those are the states that were stable in r²SCAN or might become so, and the hybrid hasn't tested any other charge. The valence-band top is the perfect cell's highest level, moved by r²SCAN's step from its k-point to the true top, and the gap of 3.6 eV is HSE06's by our DFT code.", "As the Fermi level rises through the gap, the defect's charge goes from 0 to −1. (0/−1) isn't settled: at a charge of 0, the study in r²SCAN, with self-interaction taken out, traps its hole, and the hybrid binds it less than that study does, and by under 0.6 eV if at all, on a structure from that study. It isn't known whether the defect can turn positive.", "Counting from the valence-band top, the study from r²SCAN's energies, in the same gap, has (0/−1) at 0.81 eV. That study's energy at a charge of 0 isn't plain r²SCAN's, whose self-interaction tends to spread a carrier. The trapped hole's energy is taken from its orbital, as calculated in the same structure without that carrier.", "At a charge of −1, its 5 nearest O (at first 1.92 to 2.16 Å away) move about 0.15 Å outwards.", "With self-interaction taken out, the study in r²SCAN traps a hole 0.81 eV from the valence-band top, at a charge of 0. Methods can differ by half an eV or more on such a carrier, even on one structure.", "These further numbers aren't settled. A state at a charge of 0 isn't counted, since a carrier is bound less than in r²SCAN with its self-interaction taken out. If it is counted, then by HSE06's own states, at 0 and −1, (0/−1) lies 0.42 eV above the valence-band top.", "No starting structure put a second hole into the first one's distortion, so a state with two may lie lower than any here, which would deepen its level or add one.", "The study in r²SCAN has these doubts, which the hybrid hasn't tested. With the Fermi level at the conduction-band bottom, Cu on Li's site and a distant vacancy of Cu together cost 1.3 eV less, so there this vacancy may turn into such a pair.", "HSE06 often makes so wide a gap too narrow, by a few tenths of an eV or, in the widest, by over 2 eV, so levels may lie further from one edge or both than is given, and one just inside the true gap may be missed.", "The remaining notes are on the crystal's structure and ground state.", "Learned potentials relaxed some other structures of this formula and put them higher, and DFT didn't calculate them, so one may still be lower."]}, "run_times": {"this_property": ["Our DFT code, r²SCAN single point (24 atoms, 40 k-points): 17 s on 4 vCPUs (Intel Xeon).", "Our DFT code, HSE06 single point with band energies (24 atoms, 50 k-points, bands at 1 k-point): 60 s on 16 vCPUs (AMD EPYC).", "Our DFT code, r²SCAN single point with band energies (24 atoms, 100 k-points, bands at 4 k-points): 6 s on 16 vCPUs (AMD EPYC).", "Our DFT code, r²SCAN DFPT Γ-point phonons, permittivity and Born charges with their ground state (24 atoms, 70 k-points, further k-points of its own for the field's response): 49 s on 16 vCPUs (AMD EPYC).", "pydefect, finite-size charge corrections, 15 runs: 2 to 12 s each on 4 vCPUs (AMD EPYC), summing to 75 s.", "Its runs, timed or not, include those on the perfect crystal, and the semilocal search for the defect's structures."]}}